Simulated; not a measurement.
{"film": "amorphous In–Ga–Zn oxide (In:Ga:Zn = 2:2:1)", "defect": "one added H", "method": "Plane-wave PAW DFT in VASP 6.6.1, with the potentials In_d, Ga_d_GW, Zn, O and H, at 450 eV, in a periodic amorphous cell of about 72 metal atoms, made self-consistent at the one k-point (¼, ¼, ¼). Each run begins with a rough one in PBEsol, which in a charged cell gives a BRMIX warning, as it starts from neutral atoms. Every run is a single point at a structure that r²SCAN relaxed in our DFT code, in a cell that a learned potential had quenched. A defect's structure is a minimum from a search about one site. It needn't be the lowest there, nor its charge the stable one. The cell has one defect for about 100 O, and a uniform background cancels any charge. Its O are matched to the perfect film's by the least movement, which also names any vacant site, and a distance from the defect is from the nearest of that site and its H. r²SCAN and LAK are meta-GGAs, and HSE06 is a screened hybrid. A shift is a core electron's binding energy, as XPS sees it, less its element's mean in the perfect cell. An initial-state shift has no hole, and is that of the depth of r²SCAN's 1s level, for the metals too. A shift with the hole comes from the cost in total energy of taking an electron from one atom's O 1s, In 3d, Ga 2p or Zn 2p shell and out of the cell, while the valence electrons relax, without spin, and the atoms and the other core electrons are held. That cost less the 1s level's depth is set against its mean over eight O, or two atoms of that metal, drawn at random from the perfect cell, and the difference is added to the initial-state shift. A defect's cell is aligned with the perfect one on the levels of the half of the atoms that lie furthest from the defect. The atoms described are any hydroxyl's O, the nearest metal to any H on metal and, where electrons are trapped, the nearby metal or pair of metals whose spheres gain most s electrons in r²SCAN. Beside an H, those must also match the metals that hold the electrons in our DFT code. If that leaves no O or no metal, the most changed one is added, which is that within 4 Å whose 1s level the defect moves most, up or down. In, Ga and Zn count as bonded to O within 2.65, 2.35 and 2.5 Å, and to H within 2.45, 2.2 and 2.25, and H to O within 1.3.", "film's_making": "The film is modelled by 8 cubic, periodic and stoichiometric cells of 168 atoms, with no surface and no hydrogen of their own. A learned potential cooled each from a melt, at 10 K/ps from 1,900 to 700 K, at no pressure. r²SCAN relaxed the cells to zero pressure, though a cube keeps a shear stress of about 1 GPa, and aged them: it put a vacancy (neutral, and +2) or a proton at each O, or a hydride beside each metal atom, relaxed, undid that and relaxed again, and kept any form that was over 0.04 eV lower with no O–O or metal–metal bond. A wider search can still find lower ones. A sputtered or ALD film isn't made so, and its structure may differ.", "known_errors": "An initial-state shift can have the wrong sign beside a defect: in our first 450 or so defects, r²SCAN's hole added 0.4 to 1.0 eV at a hydroxyl, and took 0.3 to 1.0 eV from a metal with trapped electrons, 0.2 ± 0.1 from a hydride's metal and 0.1 ± 0.2 from an O beside a vacancy. Beside a charged defect that was alone, with no free carriers, the shifts would be roughly 0.2 eV higher for each positive charge and lower for each negative one, which can be 100% of them, and that isn't added. The few drawn atoms leave the zero of the shifts with a hole unsure by about 0.04 eV, or 8% of a shift of 0.5 eV. In five defects' cells, a cutoff of 600 eV or four k-points moved r²SCAN's shifts by at most 0.01 eV, or 2% of their mean size. Between gases, such shifts were within about 5% of those of PySCF with all electrons, though each metal had only two or three gases. No larger cell was tried, and no second code has repeated a film.", "lab_check": "Against hydroxyls' measured O 1s shifts in eight crystalline hydroxides and oxyhydroxides, r²SCAN's were 14% (0.16 eV) off on average, mostly too small, which passes our bar of 25%. LAK's and HSE06's were 12% off. In amorphous InGaZnO₄, ZnGa₂O₄ and ZnAl₂O₄, seven separations of O 1s from a metal's line, less the same in that metal's own oxide, were 92% (0.23 eV) off in r²SCAN, which misses that bar, though the sources themselves scatter by 0.1 to 0.3 eV. The shifts of metal–metal bonds in GaSe and InSe had the right sign and were 33% too small, but are too few for a test. No shift at a vacancy or a hydride was checked.", "series": "XPS shifts: added H atoms in amorphous In–Ga–Zn oxide (In:Ga:Zn = 2:2:1)", "cell": {"name": "cell 1, site 90", "atoms_with_no_defect": "In28 Ga28 Zn14 O98", "side_Å": 12.92, "film's_density_g/cm³": 5.88}, "charge": "+1", "hydrogen_is": "a hydroxyl", "atoms_within_4_Å_of_the_defect_or_described_below,_by_their_numbers_in_this_cell,_xyz_in_Å": "H 168: 0.00 0.00 0.00; O 165: -0.31 -0.12 0.91; O 125: 1.47 0.73 -1.60; O 90: 1.21 -1.95 -0.45; In 16: -0.15 -2.33 1.12; In 11: 2.76 -0.40 -0.33; O 117: -2.04 -1.35 -1.40; In 25: -2.06 1.18 1.59; In 1: 1.11 0.74 2.68; O 160: 2.56 0.95 1.24; O 119: -2.67 1.40 -0.45; Ga 38: -2.36 0.42 -1.97; Zn 60: 0.97 2.58 -1.51; Ga 30: 0.69 0.10 -3.14; O 141: -1.00 0.90 -3.09; O 130: -0.90 0.82 3.25; O 123: 1.00 -2.08 2.87; O 133: -0.61 3.64 -0.71; Ga 49: 1.24 -3.03 -1.94; O 163: 0.64 -1.78 -3.31; In 4: -3.46 -1.76 0.08; O 121: -3.49 -0.46 1.69; O 144: -2.23 -2.74 1.79; O 74: 1.06 2.92 2.50", "about_this_form": ["A wider search in r²SCAN has since found a lower form at this site and charge."], "atoms": [{"line": "O 1s of atom 165", "is": "a hydroxyl's O", "neighbours_(and_how_many_O_each_metal_has)": "In at 2.22 Å (5 O), In at 2.28 Å (6 O), In at 2.42 Å (5 O); H at 0.973 Å", "from_the_defect_Å": 0.97, "in_the_perfect_film": "In at 2.08 Å (5 O), In at 2.13 Å (5 O), In at 2.13 Å (6 O)", "moved_from_there_Å": 0.53, "initial-state_shift_in_r²SCAN_eV": 0.97, "of_which_the_change_from_the_perfect_film_eV": 1.3, "shift_with_the_hole_eV": {"r²SCAN": 1.5, "LAK": 1.66, "HSE06": 1.53}}, {"line": "In 3d of atom 16", "is": "the most changed metal within 4 Å", "neighbours": "O at 2.07, 2.11, 2.11, 2.22 and 2.22 Å; nearest metal Ga at 3.27 Å", "from_the_defect_Å": 2.59, "in_the_perfect_film": "O at 2.08, 2.09, 2.13, 2.13 and 2.28 Å; nearest metal Zn at 3.30 Å", "moved_from_there_Å": 0.09, "initial-state_shift_in_r²SCAN_eV": 0.38, "of_which_the_change_from_the_perfect_film_eV": 0.42, "shift_with_the_hole_eV": {"r²SCAN": 0.43, "LAK": 0.42, "HSE06": 0.46}}], "other_atoms_within_4_Å": {"columns": "the atom (and its neighbours), its distance from the defect in Å, its initial-state shift in r²SCAN, and the change in that from the perfect film, in eV", "rows": ["O 125 (InGaZn) 2.29 0.22 0.25", "O 90 (In2Ga) 2.34 -0.09 0.11", "In 11 (5 O) 2.81 -0.17 0.17", "O 117 (In2Ga) 2.82 0.35 0.11", "In 25 (6 O) 2.86 0.08 -0.04", "In 1 (5 O) 2.99 0.41 0.32", "O 160 (In3) 3.00 -0.24 0.22", "O 119 (InGaZn) 3.05 0.20 0.15", "Ga 38 (4 O) 3.11 -0.14 0.03", "Zn 60 (4 O) 3.14 0.47 0.11", "Ga 30 (4 O) 3.22 0.01 0.16", "O 141 (InGa2) 3.37 -0.10 0.03", "O 130 (In2Ga, was In3Ga) 3.47 -0.38 0.01", "O 123 (InGaZn) 3.68 0.60 0.43", "O 133 (InGaZn2) 3.76 -0.02 0.05", "Ga 49 (4 O) 3.80 0.37 0.07", "O 163 (In2Ga2) 3.82 0.97 -0.02", "In 4 (5 O) 3.88 0.17 0.06", "O 121 (In3Ga) 3.91 0.07 0.06", "O 144 (In3Ga) 3.96 0.66 0.21", "O 74 (In3Ga) 3.99 0.10 0.26"]}, "initial-state_shifts_in_r²SCAN_of_the_cell's_97_O_other_than_a_hydroxyl's": {"mean_change_from_the_perfect_film_of_the_13_within_4_Å_eV": 0.14, "greatest_eV": {"here": 0.97, "at_the_same_sites_in_the_perfect_film": 1.0}, "number_over_+0.8_eV": {"here": 2, "at_the_same_sites_in_the_perfect_film": 2}}, "rough_addition_to_the_shifts_beside_the_defect_if_it_were_alone,_with_no_background_or_free_carriers,_as_a_point_charge_in_the_film's_calculated_static_permittivity_eV": 0.21, "mean_seconds_for_one_hole_on_16_vCPUs,_with_the_last_two_starting_from_r²SCAN's_orbitals": {"the start in PBEsol": 314, "r²SCAN": 644, "LAK": 752, "HSE06": 3259}, "run_times": ["r²SCAN ground state, with core levels and field gradients, in VASP, 2 runs (168 to 169 atoms): 593 to 822 s each on 16 vCPUs (AMD EPYC, Intel Xeon).", "single points with a core hole in r²SCAN, then LAK, then HSE06, in VASP, 2 runs (169 atoms): 4,901 to 5,043 s each on 16 vCPUs (AMD EPYC, Intel Xeon).", "LAK ground state, with core levels and field gradients, in VASP (169 atoms): 747 s on 16 vCPUs (AMD EPYC).", "HSE06 ground state, with core levels and field gradients, in VASP (169 atoms): 3,619 s on 16 vCPUs (AMD EPYC)."]}